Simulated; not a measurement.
{"formula": "Ca5PdO6", "space_group": "C2/m", "property": "Bader charges", "method": {"name": "r²SCAN, with Bader's analysis of the density", "program": "our DFT code", "known_error": "In our tests on over 100 crystals, our DFT code's and VASP's mean charges of an element differed by 0.01 e in the median, and by about 0.3 e at most, in perchlorates, where our DFT code's match a calculation with all the electrons."}, "notes": ["A Bader charge is not an oxidation state: in a salt it's usually smaller, and in an alloy it also counts how the atoms share the space.", "Our own script averages the atoms' charges, and gives any maximum of the density on a bond between two like atoms of a non-metal or metalloid to those atoms.", "The remaining notes are on the crystal's structure and ground state.", "r²SCAN can choose the wrong magnetic order, or give one to a crystal that really has none."], "caution": "The crystal's structure or ground state is in some doubt; see the notes after the results.", "structure": {"cell": {"a": 5.809, "b": 10.059, "c": 5.798, "beta": 109.43}, "sites": [["Ca", "2a", 0, 0, 0], ["Ca", "4g", 0, 0.3367, 0], ["Ca", "4h", 0, 0.1673, 0.5], ["Pd", "2d", 0, 0.5, 0.5], ["O", "4i", 0.2493, 0, 0.7504], ["O", "8j", 0.2489, 0.1671, 0.2481]], "relaxed_in": "r²SCAN", "starting_structure": "a calculated one from the Alexandria database"}, "values": {"mean_charges_e": {"Ca": 1.53, "Pd": 0.83, "O": -1.41}, "mean_basin_volumes_Å3": {"Ca": 11.3, "Pd": 16.4, "O": 14.5}}, "ground_state": {"method": "r²SCAN", "program": "our DFT code", "energy_above_hull_meV_per_atom": 86, "magnetic_order": "antiferromagnetic"}, "notes_on_the_results": {"notes": ["The remaining notes are on the crystal's structure and ground state.", "Without a U, the gap in r²SCAN of a compound with moments on an open d shell can be several times too narrow."]}, "run_times": {"this_property": ["Our DFT code, r²SCAN single point with Bader charges (24 atoms, 147 k-points, spin-polarised): 49 s on 16 vCPUs (AMD EPYC)."]}}